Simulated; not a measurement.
{"formula": "Sr2NiZn3", "space_group": "Pmm2", "property": "orbital make-up of the electronic states", "method": {"name": "r²SCAN, with Löwdin's projections of the states", "program": "our DFT code", "known_error": "In our tests on 61 crystals, our DFT code and VASP agreed within 0.05 eV on a centre and 1 point on a share nine times in ten, but another choice of orbitals often changes a share by 10 to 60% of itself, and typically moves a centre by 0.1 eV, or by 0.3 for an early metal's d and 0.7 for a metal's p."}, "notes": ["Our DFT code projects the states on free atoms' orbitals, made orthogonal by Löwdin's method, and our own script averages over energy, so counts and shares are approximate.", "A shell's centre is the mean energy of the middle 80% of its filled states, over all its element's atoms, and its marks are the means around their 10% and 90% points. Its count includes its share of the bonds, so a formally empty shell has one too.", "In our tests against measurement (in arXiv:1505.05245 and arXiv:2007.11150), r²SCAN put the d states of Zn and Cd 1.6 to 3.2 eV too high.", "Energies are from the Fermi level, and states are counted down to −12 eV, or −17 for Zn 3d. A shell may have gaps between its marks, so its centre is a mean and needn't be a level. Weight in a distant band can pull a mark far out, and the centre too.", "Densities of states are of both spins, and are converged to about 5%, except beside narrow peaks and in dips. Those at the Fermi level are averaged over about 0.1 eV, so beside a steep edge they take in its tail.", "The empty d shell of Sr is projected on for the shares, and not for the counts.", "The d shell of Sr is wide enough to take in part of the neighbours' states, so its weight at the Fermi level can be too high."], "caution": "Some of these results are doubtful; see the notes after them.", "values": {"filled_shells": {"Ni 3d": {"electrons_per_atom": 9.2, "centre_eV": -1.4, "lower_mark_eV": -1.9, "upper_mark_eV": -0.9}, "Zn 3d": {"electrons_per_atom": 10.0, "centre_eV": -7.43, "lower_mark_eV": -7.8, "upper_mark_eV": -7.1}}, "states_at_the_fermi_level_per_eV_per_atom": 0.56, "mean_states_per_eV_per_atom_in_ranges_from_the_fermi_level": {"−1.5 to 0 eV": 1.01, "−0.3 to 0 eV": 0.52, "0 to 0.3 eV": 0.65, "0 to 1.5 eV": 0.7}, "shares_at_the_fermi_level_percent": {"Sr 4d": 37, "Ni 3d": 13, "Zn 3d": 1, "the rest": 49}, "states_at_the_fermi_level_per_eV_per_atom_of_its_element": {"Sr 4d": 0.63, "Ni 3d": 0.44, "Zn 3d": 0.007}}, "structure": {"cell": {"a": 4.434, "b": 4.318, "c": 7.459}, "sites": [["Sr", "1a", 0, 0, 0], ["Sr", "1b", 0, 0.5, 0.4781], ["Ni", "1c", 0.5, 0, 0.3156], ["Zn", "1c", 0.5, 0, 0.6377], ["Zn", "1d", 0.5, 0.5, 0.167], ["Zn", "1d", 0.5, 0.5, 0.8208]], "relaxed_in": "r²SCAN", "starting_structure": "a calculated one from the Alexandria database"}, "ground_state": {"method": "r²SCAN", "program": "our DFT code", "energy_above_hull_meV_per_atom": 59, "magnetic_order": "none"}, "notes_on_the_results": {"notes": ["Within 1.5 eV of the Fermi level the density of states, per eV and atom and averaged over about 0.1 eV, is highest (2.40) at −1.45 eV. It stays above half of that from −1.73 to −1.07 eV, which reaches beyond those 1.5 eV. Within 1.5 eV of the Fermi level it is lowest (0.41) at −0.80 eV.", "The rest of the states lies in shells that aren't named, such as most elements' outer s, or in no orbital, as between the atoms. At the Fermi level it is so large that the named shells are a poor description. Most metals' empty p shells aren't projected on, so their neighbours' counts and shares take in part of that weight."]}, "run_times": {"this_property": ["Our DFT code, r²SCAN single point with density of states, 2 runs (6 atoms, 320 k-points, 2,025-point k-mesh for the density of states): 27 s each on 16 vCPUs (AMD EPYC).", "Of these, the runs added for the analysis of the shells (methods run: r²SCAN) used 7.2 vCPU-minutes.", "Of these, the runs added for the analysis of the Fermi level (methods run: r²SCAN) used 7.2 vCPU-minutes.", "A calculation may also rest on runs that weren't added for it."]}}